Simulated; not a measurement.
{"formula": "BiSbO4", "space_group": "C2/c", "property": "doping limits", "method": {"name": "r²SCAN supercells of the charged native defects, at one k-point, corrected for their size, and set against HSE06's band edges", "program": "VASP 6.6.1, with our DFT code for the band edges and the permittivity, and pydefect 0.10.1 for the correction", "known_error": "Where two crystals' limits differed by 0.75 eV or more, the one with the lower value had reached the higher measured carrier density in 26 of 26 p-type pairs, mostly against three oxides, and 36 of 47 n-type ones, and in wide gaps the limits can be too hopeful by 0.7 eV or more."}, "notes": ["The limits are from vacancies of Bi, Sb and O; interstitial Bi, Sb and O; the antisites O on Bi, O on Sb, Bi on O, Sb on O, Sb on Bi and Bi on Sb. Net charges are in brackets, with any spin. With its electrons paired, each is taken at its usual charges, or, if it has none, at growing charges of both signs, up to one that is too great for it, and beyond 4 only as far as its ions' full charges lead. Unpaired electrons are tried where one of those states has a level for them. A listed state needn't be the defect's stable one anywhere in the gap, and at a high charge may include carriers that the host traps beside it. The supercell has 60 atoms, and its images lie 9.5 Å apart. There, at one mean-value k-point, away from Γ, VASP relaxed 123 defect structures with PBEsol, and then, with r²SCAN, each defect's best at each charge that it held. A relaxation stops, often at its first step in the second functional, once it is predicted to gain under 4 meV more in the first or 8 meV in the second, and that gain is counted. One that runs out of steps may have up to 50 meV left. The size correction (after Kumagai and Oba) uses a static permittivity of 15 to 25 by axis.", "A limit is the Fermi level at which the first of these native defects costs nothing, and says nothing of whether a dopant dissolves or is shallow.", "The remaining notes are on the crystal's structure and ground state.", "With spin–orbit coupling a gap in r²SCAN is usually too narrow, so it needn't be nearer the real one than the gap without."], "caution": "Some of these results are doubtful; see the notes after them.", "structure": {"cell": {"a": 12.056, "b": 4.917, "c": 5.507, "beta": 104.96}, "sites": [["Bi", "4e", 0, 0.2379, 0.25], ["Sb", "4c", 0.25, 0.25, 0], ["O", "8f", 0.0963, 0.0921, 0.9614], ["O", "8f", 0.1879, 0.4599, 0.6828]], "relaxed_in": "r²SCAN", "starting_structure": "a measured one from the Crystallography Open Database"}, "values": {"host_band_gap_eV": 4.29, "p_type_limit_above_valence_band_eV": 1.21, "n_type_limit_below_conduction_band_eV": 0.18, "growth_for_these_limits": "the best for each doping"}, "ground_state": {"method": "r²SCAN", "program": "our DFT code", "energy_above_hull_meV_per_atom": 0, "magnetic_order": "none"}, "notes_on_the_results": {"notes": ["Aligned by the mean electrostatic potential, HSE06's valence-band top lies 0.77 eV below r²SCAN's, and its conduction-band bottom 0.23 eV above r²SCAN's, whose gap is 3.29 eV with the supercell's settings. These values leave out spin–orbit coupling, which narrows the ground state's gap by 0.19 eV. The chemical potentials are bounded by the crystal's competing phases, calculated in our DFT code with r²SCAN at 0 K, and by O₂ at 1000 K and 1 bar, with free energies from CODATA and the NIST-JANAF tables. Any lower form of its own formula is ignored.", "p-type limit: 1.21 eV, counted from the valence-band top into the gap. With the Fermi level there, the O vacancy (2+) costs nothing. This is in the growth that favours p-type doping most, with chemical potentials, counted from the elements at 0 K, of −1.63 eV for Bi, −3.06 eV for Sb and −1.10 eV for O, in equilibrium with O₂ gas at 1000 K and 1 bar and solid Bi₃SbO₇ from the Materials Project.", "In that growth, with the Fermi level at the valence-band top, the formation energies, in the order in which the donors would pin it, are −2.41 eV for the O vacancy (2+), −4.49 eV for Bi on O (5+), −2.16 eV for interstitial Bi (3+), −3.57 eV for Sb on O (5+), −2.59 eV for Bi on O (4+, spin 1/2), −3.84 eV for Sb on O (6+, spin 1/2), −2.45 eV for interstitial Sb (4+, spin 1/2), −2.94 eV for interstitial Sb (5+), −1.55 eV for interstitial Sb (3+), −3.57 eV for Sb on O (7+), −1.95 eV for interstitial Bi (4+, spin 1/2), −1.72 eV for Sb on O (4+, spin 1/2), −1.14 eV for Bi on O (3+), −1.50 eV for interstitial Bi (5+), −0.17 eV for Sb on O (3+), 0.09 eV for Sb on Bi (2+), 0.09 eV for the O vacancy (+, spin 1/2), 0.49 eV for Sb on Bi (+, spin 1/2), 1.05 eV for interstitial Bi (2+, spin 1/2), 1.78 eV for interstitial Sb (2+, spin 1/2), 2.11 eV for Bi on O (2+, spin 1/2), 3.06 eV for Sb on O (2+, spin 1/2), 8.79 eV for O on Sb (2+, spin 1/2), 5.07 eV for Bi on O (+), 5.76 eV for Sb on O (+), 6.72 eV for O on Bi (+) and 9.58 eV for O on Sb (+, spin 1). Where a defect costs more at a greater charge, by these energies it never takes that charge with the Fermi level in the gap. Around the O vacancy (2+), its nearest Sb (at first 1.97 Å away) moves about 0.25 Å outwards, and its 2 nearest Bi (at first 2.15 to 2.31 Å away) move by 0.2 to 0.5 Å outwards.", "n-type limit: 0.18 eV, counted from the conduction-band bottom into the gap. With the Fermi level there, the Bi vacancy (3−) costs nothing. The mean of this limit and that from DD-RSH-CAM's edge is too near zero to tell whether n-type doping is hindered. This is in the growth that favours n-type doping most, with chemical potentials, counted from the elements at 0 K, of 0.00 eV for Bi, −0.17 eV for Sb and −2.23 eV for O, in equilibrium with elemental Bi and solid Sb₂O₃ from the Materials Project.", "In that growth, with the Fermi level at the conduction-band bottom, the formation energies, in the order in which the acceptors would pin it, are −0.54 eV for the Bi vacancy (3−), −0.19 eV for O on Bi (5−), −0.04 eV for Bi on Sb (2−), 0.18 eV for the Sb vacancy (5−), 1.60 eV for O on Bi (4−, spin 1/2), 2.70 eV for the Sb vacancy (4−, spin 1/2), 1.45 eV for interstitial O (2−), 4.07 eV for O on Sb (5−), 2.33 eV for the Bi vacancy (2−, spin 1/2), 3.60 eV for O on Bi (3−), 5.35 eV for O on Sb (4−, spin 1/2), 1.34 eV for Bi on Sb (−, spin 1/2), 4.40 eV for Sb on O (3−), 4.98 eV for Bi on O (3−), 7.03 eV for O on Sb (3−), 4.79 eV for Sb on O (2−, spin 1/2), 4.89 eV for O on Bi (2−, spin 1/2), 5.24 eV for Bi on O (2−, spin 1/2), 3.40 eV for interstitial O (−, spin 1/2), 9.20 eV for O on Sb (2−, spin 1/2), 4.83 eV for Sb on O (−), 5.30 eV for Bi on O (−), 6.96 eV for O on Bi (−) and 11.99 eV for O on Sb (−, spin 1). Around the Bi vacancy (3−), its 4 nearest O (at first 2.15 to 2.31 Å away) move about 0.05 Å inwards.", "HSE06 often falls short in a gap this wide. DD-RSH-CAM, a hybrid whose exact exchange follows the crystal's screening in r²SCAN, puts the band edges 5.1 eV apart, by our DFT code and without spin–orbit coupling. In oxides that is often 0.5 eV or more too wide. With its edges in place of HSE06's, the same defects would give a p-type limit of 1.75 eV and an n-type limit of 0.40 eV. In our tests on four oxides and nitrides, published n-type limits lay within about 0.2 eV of DD-RSH-CAM's, and three p-type ones between the two hybrids'.", "O on Bi (3+), O on Bi (2+) and O on Sb (3+) are left out, since each doesn't hold that charge here, and takes electrons from the valence band or from distant atoms. O on Sb (7−) and O on Sb (6−) are left out, since each doesn't hold that charge here, and gives electrons to the conduction band or to distant atoms. Whether a defect holds a charge was tested only in PBEsol or r²SCAN, so a state that is left out might be held with the Fermi level between r²SCAN's band edge and HSE06's. The n-type limit lies beyond r²SCAN's own band edge, so such a state could pin the Fermi level sooner. A hole or an electron in a wide orbital that is made of a band's own states is taken to move with that band's edge from r²SCAN to HSE06. The formation energies above include that change, which is 1.54 eV for interstitial Bi (5+) and 0.77 eV for interstitial Bi (4+, spin 1/2).", "The remaining notes are on the crystal's structure and ground state.", "Without spin–orbit coupling, a wide gap in r²SCAN of an oxide of Bi is typically within about 10% of the measured edge of absorption."]}, "run_times": {"this_property": ["Our DFT code, r²SCAN single point (12 atoms, 60 k-points): 7 s on 4 vCPUs (AMD EPYC).", "Our DFT code, HSE06 single point with band energies (12 atoms, 48 k-points, bands at 1 k-point): 37 s on 16 vCPUs (AMD EPYC).", "Our DFT code, r²SCAN single point with band energies (12 atoms, 120 k-points, bands at 4 k-points): 11 s on 4 vCPUs (AMD EPYC).", "Our DFT code, r²SCAN DFPT Γ-point phonons, permittivity and Born charges with their ground state (12 atoms, 60 k-points, further k-points of its own for the field's response): 15 s on 16 vCPUs (AMD EPYC).", "pydefect, finite-size charge corrections, 178 runs: 2 to 4 s each on 4 vCPUs, summing to 7.1 min.", "Our DFT code, r²SCAN DFPT permittivity and Born charges with their ground state (12 atoms, 60 k-points, further k-points of its own for the field's response): 13 s on 16 vCPUs (AMD EPYC).", "Our DFT code, RPA@r²SCAN dielectric matrix at one q-point with its ground state (12 atoms, 6 k-points, 658 empty bands, 150 eV screening cutoff): 13 s on 16 vCPUs (AMD EPYC).", "Our DFT code, DD-RSH-CAM single point (12 atoms, 48 k-points): 46 s on 16 vCPUs (AMD EPYC).", "Our DFT code, DD-RSH-CAM's screened stand-in single point with band energies (12 atoms, 48 k-points, bands at 1 k-point): 59 s on 16 vCPUs (AMD EPYC).", "Its runs, timed or not, include those on the perfect crystal, and any on an element, but not those behind its hull of competing phases."]}}